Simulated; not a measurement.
{"property": "migration barrier of a dopant or an impurity", "host": "Y3Al5O12", "host_structure": "garnet", "guest": "V", "defect": "interstitial V", "charge": 4, "unpaired_electrons": 1, "choice_of_charge": "A rough first look in r²SCAN tried the charges +5, +4, +3 and +2. This one was taken as the lowest of those over part of the gap. It needn't be the stable one at a given Fermi level.", "definition": "The highest point of the lowest path that was found on which the guest can travel without end in at least one direction, counted from the defect's lowest form (a form is a relaxed local minimum), at a fixed charge and spin. As for diffusion in equilibrium, the path needn't pass through that form, though a guest that starts there has to get out of it first. The guest may take a host atom's site while that atom stays beside it (within 3.3 Å for the lowest form, unless the path has a lower one, and about 4.7 Å on the way, or 0.3 Å more in the larger cell). It leaves out the energy to form the defect, and any trapping at others.", "method": "Plane-wave PAW DFT in our DFT code, on the host's r²SCAN lattice, with the supercell fixed and all atoms free. Forms were relaxed from many starts and joined by climbing-image elastic bands, in r²SCAN at 420 eV, in 80 sites with one mean-value k-point. The search then went on from its low forms and hops in 320 sites with the Γ point. In all it took 216 relaxations and 172 bands in r²SCAN. r²SCAN's barrier is from single points on the deciding structures, at 520 eV with one mean-value k-point. HSE06's adds to each of those the change from r²SCAN to HSE06 in the 80-site cell, where both relaxed the forms and the bands. HSE06 had no search of its own. The number of unpaired electrons was held, and a path on which it changes could be lower. A charged cell has a uniform background, and no correction, which would nearly cancel in a barrier. There is no zero-point, thermal, spin–orbit or added dispersion term.", "known_errors": "Against measured barriers of interstitials, r²SCAN missed 13 in covalent semiconductors, mostly silicon, by 0.11 eV on average (at worst 0.75 too low); 5 of H, Li and He in TiO₂, SnO₂ and In₂O₃ by 0.42 eV on average (at worst 1.15 too low); and 10 loosely measured ones, most in nitrides, by 0.43 eV on average (at worst 1.15 too low). HSE06 did about as well. None was of a halogen or in HfO₂, ZrO₂ or Al₂O₃, and a measured barrier can include trapping or be along a harder direction. The search can miss a lower form or path. A second one, with other random starts and twice the effort, moved 3 of 97 barriers by over 0.1 eV. VASP, on the same structures, came within 0.02 eV of 18 r²SCAN barriers of closed-shell defects in hosts with a gap, on average, and 0.11 at worst.", "doubts": ["Some of these results are doubtful; see the notes after them."], "migration_barrier_eV": {"r2SCAN": 1.05, "HSE06": 1.04}, "r2SCAN_barrier_is_for_travel": "in all three dimensions", "directions": {"about": "These are r²SCAN's as relaxed, and those by extent count from form A. Directions and planes are in the conventional cell, and stand for their equivalents, which together may span more dimensions than one path does. All but the lowest had a lighter search, and so are upper bounds.", "r2SCAN_barriers_by_extent_of_travel_eV": {"in all three dimensions": 1.06}}, "path": {"about": "Structures and energies here are r²SCAN's as relaxed, before the final single points, and energies count from form A. A letter stands for all of a form's copies by symmetry, and a hop may be taken either way. Up to five of the lowest forms are listed, with those on the path. Other atoms than those named may lie well off their sites.", "forms": {"A": {"r2SCAN_energy_eV": 0.0, "is": "V between the sites, with a displaced Al atom 2.7 Å from it. Nearest to the guest are 1 O at 1.68 Å and 3 O at 1.90 to 1.96 Å."}, "B": {"r2SCAN_energy_eV": 0.13, "is": "V on a site of Al, with a displaced Al atom 2.8 Å from it. Nearest to the guest are 6 O at 1.85 to 2.07 Å."}, "C": {"r2SCAN_energy_eV": 0.16, "is": "V on a site of Al, with a displaced Al atom 3.0 Å from it. Nearest to the guest are 6 O at 1.86 to 2.12 Å."}, "D": {"r2SCAN_energy_eV": 0.18, "is": "V between the sites. Nearest to the guest are 5 O at 1.67 to 2.09 Å."}, "E": {"r2SCAN_energy_eV": 0.24, "is": "V between the sites. Nearest to the guest are 6 O at 1.72 to 2.13 Å."}, "F": {"r2SCAN_energy_eV": 0.4, "is": "V between the sites, with a displaced Al atom 2.9 Å from it. Nearest to the guest are 4 O at 1.68 to 1.92 Å."}, "G": {"r2SCAN_energy_eV": 0.52, "is": "V between the sites, with a displaced Al atom 2.9 Å from it. Nearest to the guest are 2 O at 1.73 to 1.75 Å and 3 O at 1.99 to 2.06 Å."}, "H": {"r2SCAN_energy_eV": 0.63, "is": "V between the sites, with a displaced Al atom 2.8 Å from it. Nearest to the guest are 4 O at 1.74 to 1.96 Å."}}, "hops": [{"hop": 1, "between": ["A", "E"], "largest_moves": "Al by 0.8 Å", "r2SCAN_energies_along_it_eV": [0.0, 0.2, 0.28, 0.27, 0.24]}, {"hop": 2, "between": ["G", "A"], "largest_moves": "Al by 1.3 Å", "r2SCAN_energies_along_it_eV": [0.52, 0.9, 0.51, 0.05, 0.0]}, {"hop": 3, "between": ["G", "H"], "largest_moves": "V by 1.3 Å", "r2SCAN_energies_along_it_eV": [0.52, 1.06, 0.96, 0.74, 0.63], "is_the_highest": true, "its_moments_or_occupations_change_on_the_way": true}, {"hop": 4, "between": ["H", "F"], "largest_moves": "V by 0.8 Å", "r2SCAN_energies_along_it_eV": [0.63, 0.65, 0.67, 0.72, 0.4]}, {"hop": 5, "between": ["A", "F"], "largest_moves": "Al by 1.1 Å", "r2SCAN_energies_along_it_eV": [0.0, 0.15, 0.69, 0.49, 0.4]}], "a_sequence_of_hops_that_repeats": [1, 1, 2, 3, 4, 5, 2, 3, 4, 5], "at_the_highest_saddle": "Nearest to the guest are 4 O at 1.72 to 2.04 Å."}, "r2SCAN_as_relaxed_by_sites_in_the_supercell_eV": {"80": 1.01, "320": 1.05, "80, for the larger cell's form and saddle": 0.98}, "structures": {"about": "The cells are the host's r²SCAN ones. The atoms are those within 4.5 Å of the guest, in Å from it, as r²SCAN relaxed them. The saddle needn't lie beside the lowest form.", "space_group": "Ia-3d (230)", "conventional_cell_ang": [[12.009, 0.0, 0.0], [0.0, 12.009, 0.0], [0.0, 0.0, 12.009]], "supercell_ang": [[12.009, 12.009, 0.0], [12.009, -12.009, 0.0], [-12.009, 0.0, -12.009]], "lowest_form": ["V 0.00 0.00 0.00", "O -0.06 -1.68 -0.08", "O 1.77 0.54 -0.42", "O 0.67 0.54 1.72", "O -0.54 0.44 -1.83", "O -2.18 -0.21 0.20", "O -1.00 2.01 0.24", "Al -1.99 1.14 -0.94", "Al 2.37 -0.11 1.27", "Al -1.95 -2.11 0.62", "Al 1.23 1.04 -2.53", "Y 1.24 2.68 0.62", "Y -1.95 1.04 2.17", "O -1.46 -1.41 2.34", "O 2.42 -1.82 1.30", "Y -0.33 -2.17 -2.56", "O 0.86 2.76 -1.80", "O 1.50 -0.78 -2.96", "O -2.17 -2.61 -1.21", "Y 1.19 -3.54 0.62", "Al 1.14 1.03 3.67", "O 1.54 -3.23 -1.79", "O -3.07 1.65 -2.12", "Al 2.67 -2.00 -2.38", "O -1.23 -3.80 0.95", "Al -0.32 -2.00 3.57", "O 2.90 0.47 2.98", "O 3.81 -1.41 -1.17", "O -0.63 1.57 3.93", "O 0.86 -0.79 4.14", "O 3.55 2.29 0.93", "O 2.99 1.56 -2.76", "O 1.52 2.79 2.98", "O -2.17 -1.36 -3.62", "O 4.34 -0.14 0.97", "O 0.55 1.36 -4.20", "Y -1.84 1.01 -3.97", "O 0.78 -3.26 3.00"], "highest_saddle": ["V 0.00 0.00 0.00", "O 0.09 -1.63 -0.56", "O 0.54 0.88 1.41", "O -1.92 0.06 -0.20", "O 1.68 0.74 -0.89", "O -0.46 0.62 -2.34", "O -1.22 -1.19 1.80", "Al -1.73 1.40 -1.39", "O -1.07 2.48 -0.18", "Al -1.83 -2.00 0.18", "Al 2.87 -0.37 -0.29", "Y -1.88 1.43 1.77", "Y 1.33 2.83 0.21", "O 2.60 -1.63 0.82", "Al 1.29 1.22 -2.87", "Y -0.24 -1.91 -2.94", "O -2.10 -2.40 -1.61", "Al -0.19 -1.80 3.13", "Y 1.31 -3.39 0.21", "Al 1.27 1.22 3.24", "O 1.62 -0.59 -3.41", "O 0.95 2.99 -2.21", "O -1.13 -3.65 0.54", "O 0.92 -0.58 3.74", "O -0.53 1.83 3.55", "O 0.92 -3.04 2.55", "O 1.66 -3.06 -2.23", "O 3.02 0.64 2.76", "O -3.54 -2.10 0.76", "O 3.74 -1.20 -1.58", "O 1.65 3.00 2.56", "O -2.95 1.85 -2.50", "Al 2.74 -1.86 -2.91", "O 3.65 2.51 0.49"]}, "notes_on_the_results": {"doubts": ["In r²SCAN a form with the displaced host atom further from the guest, or the host further rearranged, lies up to 0.2 eV below the lowest compact form. It isn't the zero here, so the barrier may be too low by that much, or the defect may break up before it travels."]}, "warnings_in_any_run_including_those_set_aside": {"cutoff_below_recommended": "The cutoff of 420 eV is below the recommended 500 eV.", "changed_orbitals": "An atom's p, d or f electrons moved to other orbitals or atoms between two SCF runs.", "changed_spin": "The magnetic moment of an atom or the cell changed by 0.4 Bohr magnetons between two SCF runs.", "neb_end_point": "The first end point is at least 0.131 eV higher than another geometry on the same side of the energy maximum, so the barrier from this end point is underestimated.", "neb_electronic_states": "The barrier may be based on energies from two different electronic states."}, "run_times": ["a first look at one charge, with several r²SCAN relaxations side by side, in our DFT code (81 atoms): 286 s on 16 vCPUs (AMD EPYC).", "a stretch of the search, which is many r²SCAN relaxations and elastic bands, in our DFT code, 8 runs (81 to 321 atoms): 1,319 to 6,856 s each on 16 vCPUs (AMD EPYC).", "r²SCAN single point, in our DFT code, 2 runs (81 atoms): 13 to 29 s each on 16 vCPUs (AMD EPYC).", "r²SCAN single point, at the higher cutoff and on the finer mesh, in our DFT code, 6 runs (321 atoms): 190 to 297 s each on 16 vCPUs (AMD EPYC).", "relaxations in r²SCAN and then in HSE06, in our DFT code, 3 runs (81 atoms): 152 to 269 s each on 16 vCPUs (AMD EPYC).", "elastic bands in r²SCAN and then in HSE06, with their ends' relaxations, in our DFT code, 3 runs (81 atoms): 651 to 1,423 s each on 16 vCPUs (AMD EPYC).", "HSE06 single point, in our DFT code (81 atoms): 98 s on 16 vCPUs (AMD EPYC)."]}